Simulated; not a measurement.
{"formula": "RhSbSe", "space_group": "Pca2_1", "property": "Mössbauer parameters", "of": {"nucleus": "121Sb"}, "method": {"name": "r²SCAN", "program": "dft", "known_error": "In our tests its isomer shifts missed 16 measured ones by 0.5 mm/s on average, and its quadrupole couplings missed 83 measured ones of various elements, three of them Sb's, by 10% in the median."}, "notes": ["The parameters are for atoms at rest. Velocities are for the γ ray of 37.13 keV. The coupling is eQVzz, for the ground level's tabulated quadrupole moment Q of −543 mb (Stone, IAEA, INDC(NDS)-0833, 2021).", "The isomer shift is against InSb, from the density at the nucleus by a straight line that is fitted to the measured shifts of 16 sites. In our tests that line put InSb itself at +0.47 mm/s, and not at zero. How well it ranks similar crystals hasn't been tested.", "Spin–orbit coupling is left out, which can move the gradients at and beside Sb. In our tests it moved some heavy elements' by next to nothing, and Bi's in Bi₂Se₃ by over half."], "caution": "The crystal's structure or ground state is in some doubt; see the notes after the results.", "values": {"sites": {"Sb": {"isomer_shift_mm_per_s": -0.22, "quadrupole_coupling_mm_per_s": -15.28, "Vzz_1e21_V_per_m2": 34.9, "asymmetry": 0.04, "Vzz_axis": "towards a neighbouring Se"}}}, "structure": {"cell": {"a": 6.228, "b": 6.228, "c": 6.218}, "sites": [["Rh", "4a", 0.0011, 0.2449, 0], ["Sb", "4a", 0.1207, 0.6283, 0.1209], ["Se", "4a", 0.1228, 0.1275, 0.3783]], "relaxed_in": "r²SCAN", "starting_structure": "a calculated one from the Alexandria database"}, "ground_state": {"method": "r²SCAN", "program": "dft", "energy_above_hull_meV_per_atom": 0, "magnetic_order": "none"}, "notes_on_the_results": {"notes": ["By Löwdin's projections, Sb's valence shell holds 1.64 s and 3.06 p electrons, of which the p orbital along the axis of Vzz holds 0.80 electrons, and the two across it 1.13 each on average. These counts move charge from anions to cations, so they compare only between sites with like neighbours, and to about 0.03 electron. In our tests such counts followed large changes of a gradient, but not always those of about 10%. In a few test crystals an s electron was worth about −19 mm/s of shift, and a p electron +1.", "The remaining notes are on the crystal's structure and ground state.", "Without spin–orbit coupling, a narrow gap in r²SCAN of a compound of Sb, Te, Hg or Tl can be too wide as well as too narrow."]}, "run_times": {"this_property": ["r²SCAN single point with electric field gradients (12 atoms, 150 k-points): 24 s on 4 vCPUs (AMD EPYC).", "r²SCAN single point (12 atoms, 150 k-points): 38 s on 4 vCPUs (AMD EPYC).", "Together these used 4.1 vCPU-minutes."]}}